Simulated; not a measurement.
{"formula": "IrAu2Zn3", "space_group": "Cmmm", "property": "optical response and colour of a metal", "method": {"name": "r²SCAN", "program": "dft", "known_error": "In our tests on 21 metals, its reflectance near 633 nm missed the measured one by 4 percentage points in the median, but by 19 to 28 in copper, TiN and AuAl₂, and in an earlier test by 38 in VN."}, "notes": ["The spectrum is that of independent particles, without local fields or spin–orbit coupling. The free electrons' damping isn't calculated, but taken as 0.1 eV. The transitions between bands are smeared by 0.1 eV, and their lifetimes, which would smooth peaks and dips, are left out.", "A reflectance is a flat surface's at normal incidence, and the colour is that of its mirror reflection in daylight. They and ε are means over polarisations. The film is free-standing and has that mean ε, and the sunlight is AM1.5G. The sphere is far smaller than the wavelength, and a value for a range is a mean over photon energy.", "r²SCAN puts the filled d bands of Au too high, so any transitions from them begin too low, in a true metal by some tenths of an eV.", "The lowest plasmon is taken as the first energy at which ε₁ rises through zero with an ε₂ under 2, or under 5 if that zero is sharp. The strongest peak of energy loss can lie far higher. Over 8 eV ε₁ often grazes zero, so the plasmon can be many eV wide, and another zero could have counted. Its energy hasn't been tested against measurement."], "values": {"unscreened_plasma_energy_of_free_electrons_eV": 6.04, "least_unscreened_plasma_energy_over_polarisations_eV": 5.51, "polarisation_of_plasmon_and_onset": "along c", "lowest_plasmon_eV": 12.97, "interband_onset_eV": null, "reflectance_percent": {"450 nm": 50, "550 nm": 59, "633 nm": 65, "650 nm": 66}, "permittivity_at_633_nm": {"ε1": -9.5, "ε2": 15}, "interband_ε2": {"0.5 eV": 68, "0.75 eV": 48, "1 eV": 30, "1.25 eV": 25, "1.5 eV": 22, "2 eV": 14, "3 eV": 10, "5 eV": 7.6}, "plasmonic_quality_−ε1/ε2_at_633_nm": 0.65, "colour_CIELAB": {"L*": 81, "a*": 1, "b*": 9, "C*": 9}, "sunlight_absorbed_by_an_opaque_piece_percent": 32, "daylight_through_a_10_nm_film_percent": 31, "width_of_hyperbolic_range_eV": 0.0, "absorption_of_a_small_sphere_in_water_um2_per_um3": {"400 to 700 nm": 21, "700 to 1350 nm": 4.2}, "mean_interband_ε2_from_800_to_2500_nm": 36}, "structure": {"cell": {"a": 4.088, "b": 12.294, "c": 7.124}, "sites": [["Ir", "4i", 0, 0.3357, 0], ["Au", "2a", 0, 0, 0], ["Au", "2d", 0, 0, 0.5], ["Au", "4j", 0, 0.3353, 0.5], ["Zn", "4l", 0, 0.5, 0.2382], ["Zn", "8n", 0, 0.1726, 0.2331]], "relaxed_in": "r²SCAN", "starting_structure": "a calculated one from the Alexandria database"}, "ground_state": {"method": "r²SCAN", "program": "dft", "energy_above_hull_meV_per_atom": 12, "magnetic_order": "none"}, "notes_on_the_results": {"notes": ["The free electrons' plasma energy is 6.04 eV (5.5 along a, 5.5 along b and 6.9 along c). The plasmon is given for light polarised along c, where the crystal conducts best. That polarisation's ε₁ first rises through zero at 7.98 eV, but with an ε₂ of 3.7 that is too damped to count as a plasmon. With such a loss a zero counts only if its width is under a fifth of its energy, and this one's width is more than that energy. The lowest zero that is sharp, or has little loss, is the plasmon at 12.97 eV.", "For light polarised along c, the ε₂ of the transitions between bands is already over 1 at 0.3 eV, the lowest energy that is looked at, so no onset is given. A clear window, in which it stays under 1 just above the plasmon, is looked for only where the plasmon lies under 5 eV.", "At 633 nm, depending on the polarisation, it reflects 63% along a, 63% along b and 69% along c, a contrast of 6 points.", "The absorption of a small sphere of it in water has no strong, clear peak between 0.5 and 5 eV, but rises to 65 μm² per μm³ by 5 eV. The sphere's plasmon needs ε₁ near −3.5 and a small ε₂.", "From 3.37 eV to 4.92 eV, ε₁ is negative for one polarisation and positive for another. But to count as hyperbolic it has to be larger in size than ε₂ in both, and no such range is 0.05 eV wide. Within that stretch it comes nearest at 4.16 eV, where ε is 0.85 + 8.8i along a, 0.54 + 10i along b and −3.2 + 7.2i along c."]}, "run_times": {"this_property": ["r²SCAN single point with independent-particle optics (12 atoms, 324 k-points, 158 bands, k·p interpolation between the k-points): 2.7 min on 4 vCPUs (AMD EPYC)."]}}